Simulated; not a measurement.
{"formula": "Cu2ZnGeTe2S2", "space_group": "Fmm2", "property": "dielectric response", "method": {"name": "r²SCAN perturbation theory, at 0 K", "program": "dft", "known_error": "In our tests against measurements, in r²SCAN, electronic permittivities were typically 5% off (81 crystals)."}, "notes": ["HSE06, or a U, can also open a gap in a crystal that is really a metal, and an insulator's response then doesn't apply to it.", "The remaining notes are on the crystal's structure and ground state.", "The ground state's two gaps alone don't show whether spin–orbit coupling has inverted the bands.", "r²SCAN puts Cu's and Ag's filled d levels too high, so such a compound's gap is typically 0.6 to 1.1 eV too narrow, and can close."], "values": {"static_permittivity": null, "electronic_permittivity": null, "ionic_permittivity": null, "refractive_index": null, "principal_refractive_indices": null, "birefringence": null, "reflectance_below_the_gap": null, "electronic_polarisability_Å3_per_formula_unit": null, "static_permittivity_tensor": null, "electronic_permittivity_tensor": null, "born_charges_e": null, "infrared_active_frequencies_cm-1": null, "permittivity_that_each_adds": null, "other_optical_frequencies_cm-1": null, "highest_polar_longitudinal_frequency_cm-1": null}, "structure": {"cell": {"a": 7.926, "b": 8.093, "c": 11.292}, "sites": [["Cu", "8b", 0.25, 0.25, 0], ["Zn", "4a", 0, 0, 0.2077], ["Ge", "4a", 0, 0, 0.7165], ["Te", "8c", 0, 0.2484, 0.3559], ["S", "8d", 0.2385, 0, 0.596]], "relaxed_in": "r²SCAN", "starting_structure": "a calculated one from the Open Quantum Materials Database"}, "ground_state": {"method": "r²SCAN", "program": "dft", "energy_above_hull_meV_per_atom": 87, "magnetic_order": "none"}, "notes_on_the_results": {"notes": ["No permittivity is given. In r²SCAN the crystal has no gap, so it screens a steady field completely.", "The crystal has no gap in r²SCAN, and a separate run found one of 0.44 eV in HSE06. Band gap in HSE06, with spin–orbit coupling: 0.41 eV, against 0.44 eV without it. With it the least direct gap is 0.47 eV."]}}